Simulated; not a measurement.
{"formula": "VMo2S4", "space_group": "C2/m", "property": "surface energy and work function", "of": {"face": "(0 0 1)", "termination": "half a plane of V, with S at 0.12 Å beneath it as cut"}, "method": {"name": "r²SCAN on a slab", "program": "dft"}, "notes": ["Those differ slightly, which adds to the error of any difference between the runs, and can by itself fail a check.", "The cut leaves half of one plane on each side, and a face that ends in a whole plane can have very different values.", "The cut breaks 18.9 Mo–S (2.56 to 2.57 Å), 14.1 V–S (2.47 Å), 4.7 V–Mo (3.11 Å) and 4.7 V–V (3.26 Å) bonds per nm², for the two new faces together.", "The slab is bare and stoichiometric. A learned potential (PET-OMat) chose its cut and starting positions, from which r²SCAN relaxed it.", "The remaining notes are on the crystal's structure and ground state.", "r²SCAN can choose the wrong magnetic order, or give one to a crystal that really has none."], "caution": "Some of these results are doubtful; see the notes after them.", "structure": {"cell": {"a": 13.027, "b": 3.256, "c": 5.961, "beta": 113.74}, "sites": [["V", "2a", 0, 0, 0], ["Mo", "4i", 0.2571, 0, 0.3153], ["S", "4i", 0.1087, 0, 0.4484], ["S", "4i", 0.3616, 0, 0.0229]], "relaxed_in": "r²SCAN", "starting_structure": "a measured one from the Crystallography Open Database", "slab": {"atoms": 28, "thickness_A": 10.9, "surface_cell": {"a": 6.51, "b": 6.71, "gamma": 76.1}}}, "values": {"surface_energy_J_per_m2": null, "work_function_eV": null}, "ground_state": {"method": "r²SCAN", "program": "dft", "energy_above_hull_meV_per_atom": 21, "magnetic_order": "antiferromagnetic"}, "notes_on_the_results": {"notes": ["The slab, or the cell that it's set against, may not have kept the crystal's state of spins and orbitals. So its figures are unreliable, and none is given as a value.", "The remaining notes are on the crystal's structure and ground state.", "In its magnetic order, a distortion strains the crystal by up to 0.2%, which is averaged out in the structure that is given.", "Calculated moments can open a gap as narrow as this crystal's in one that is really a metal, as r²SCAN's do in TaSe₂, though a real gap may also be wider."], "on_the_method": {"known_error": "None applies, since it gives no value."}}, "run_times": {"this_property": ["The learned potential PET-OMat, first guess at the structure, which DFT may not use (14 atoms): 7 s on 4 vCPUs (AMD EPYC).", "The learned potential PET-OMat, screening and relaxations of candidate slabs, 4 runs: from 68 s (at most 96 atoms, 1 face) to 3.4 min (at most 96 atoms, 14 faces) on 16 vCPUs (AMD EPYC), summing to 7.7 min.", "r²SCAN relaxation in a fixed cell, 6 runs (spin-polarised, cell with vacuum): from 49 s (28 atoms, 36 k-points, 6 steps) to 4.2 min (28 atoms, 42 k-points, 6 steps) on 16 vCPUs (AMD EPYC), summing to 15 min.", "r²SCAN single point, 8 runs (spin-polarised): from 59 s (14 atoms, 972 k-points) to 5.2 min (28 atoms, 90 k-points, cell with vacuum) on 16 vCPUs (AMD EPYC), summing to 17 min.", "r²SCAN single point with band energies, 2 runs (28 atoms, bands at 20 k-points, spin-polarised, cell with vacuum): 71 s (72 k-points) and 2.1 min (81 k-points) on 16 vCPUs (AMD EPYC).", "r²SCAN single point, 2 runs (spin-polarised, cell with vacuum): 5.2 min (28 atoms, 81 k-points) and 21 min (56 atoms, 45 k-points) on 16 vCPUs (AMD EPYC).", "r²SCAN single point with band energies (56 atoms, 45 k-points, bands at 17 k-points, spin-polarised, cell with vacuum): 22 min on 16 vCPUs (AMD EPYC).", "Together these used 24 vCPU-hours.", "These runs were for 6 cuts of its faces together."]}}